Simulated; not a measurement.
{"formula": "ZrAl", "space_group": "Cmcm", "property": "optical response and colour of a metal", "method": {"name": "r²SCAN", "program": "dft", "known_error": "In our tests on 21 metals, its reflectance near 633 nm missed the measured one by 4 percentage points in the median, but by 19 to 28 in copper, TiN and AuAl₂, and in an earlier test by 38 in VN."}, "notes": ["The spectrum is that of independent particles, without local fields or spin–orbit coupling. The free electrons' damping isn't calculated, but taken as 0.1 eV. The transitions between bands are smeared by 0.1 eV, and their lifetimes, which would smooth peaks and dips, are left out.", "A reflectance is a flat surface's at normal incidence, and the colour is that of its mirror reflection in daylight. They and ε are means over polarisations. The film is free-standing and has that mean ε, and the sunlight is AM1.5G. The sphere is far smaller than the wavelength, and a value for a range is a mean over photon energy.", "The lowest plasmon is taken as the first energy at which ε₁ rises through zero with an ε₂ under 2, or under 5 if that zero is sharp. The strongest peak of energy loss can lie far higher. Over 8 eV ε₁ often grazes zero, so the plasmon can be many eV wide, and another zero could have counted. Its energy hasn't been tested against measurement."], "caution": "The crystal's structure or ground state is in some doubt; see the notes after the results.", "values": {"unscreened_plasma_energy_of_free_electrons_eV": 4.47, "least_unscreened_plasma_energy_over_polarisations_eV": 3.31, "polarisation_of_plasmon_and_onset": "along a", "lowest_plasmon_eV": 16.28, "interband_onset_eV": null, "reflectance_percent": {"450 nm": 44, "550 nm": 46, "633 nm": 49, "650 nm": 50}, "permittivity_at_633_nm": {"ε1": 2.7, "ε2": 16}, "interband_ε2": {"0.5 eV": 22, "0.75 eV": 26, "1 eV": 21, "1.25 eV": 18, "1.5 eV": 18, "2 eV": 15, "3 eV": 14, "5 eV": 11}, "colour_CIELAB": {"L*": 74, "a*": 2, "b*": 2, "C*": 3}, "sunlight_absorbed_by_an_opaque_piece_percent": 48, "daylight_through_a_10_nm_film_percent": 30, "width_of_hyperbolic_range_eV": 0.0, "absorption_of_a_small_sphere_in_water_um2_per_um3": {"400 to 700 nm": 15, "700 to 1350 nm": 6.2}, "mean_interband_ε2_from_800_to_2500_nm": 21}, "structure": {"cell": {"a": 3.369, "b": 10.904, "c": 4.275}, "sites": [["Zr", "4c", 0, 0.1592, 0.25], ["Al", "4c", 0, 0.4289, 0.25]], "relaxed_in": "r²SCAN", "starting_structure": "a calculated one from the Materials Project"}, "ground_state": {"method": "r²SCAN", "program": "dft", "energy_above_hull_meV_per_atom": 22, "magnetic_order": "none"}, "notes_on_the_results": {"notes": ["The free electrons' plasma energy is 4.47 eV (6.1 along a, 3.3 along b and 3.5 along c). The plasmon is given for light polarised along a, where the crystal conducts best. That polarisation's ε₁ first rises through zero at 2.79 eV, but with an ε₂ of 11 that is too damped to count as a plasmon. The lowest zero that is sharp, or has little loss, is the plasmon at 16.28 eV.", "For light polarised along a, the ε₂ of the transitions between bands is already over 1 at 0.3 eV, the lowest energy that is looked at, so no onset is given. A clear window, in which it stays under 1 just above the plasmon, is looked for only where the plasmon lies under 5 eV.", "At 633 nm, by axis, ε is −4.8 + 14i along a, 5.0 + 13i along b and 7.9 + 21i along c. Depending on the polarisation, it reflects 56% along a, 41% along b and 50% along c, a contrast of 15 points.", "The absorption of a small sphere of it in water has no strong, clear peak between 0.5 and 5 eV, but rises to 46 μm² per μm³ by 5 eV. The sphere's plasmon needs ε₁ near −3.5 and a small ε₂.", "From 0.62 eV to 2.79 eV, ε₁ is negative for one polarisation and positive for another, and that is the widest of several such stretches. But to count as hyperbolic it has to be larger in size than ε₂ in both, and no such range is 0.05 eV wide. Within that stretch it comes nearest at 1.22 eV, where ε is −10 + 20i along a, 2.1 + 21i along b and 8.2 + 17i along c.", "The remaining notes are on the crystal's structure and ground state.", "Learned potentials relaxed some other structures of this formula and put them higher, and DFT didn't calculate them, so one may still be lower."]}, "run_times": {"this_property": ["r²SCAN single point with independent-particle optics (4 atoms, 756 k-points, 34 empty bands): 8.0 min on 4 vCPUs (AMD EPYC)."]}}